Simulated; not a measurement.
{"formula": "Ta3Nb4Co6", "space_group": "R-3m", "property": "magnetic moments under pressure", "method": {"name": "r²SCAN, from cells of slightly less and more volume with the shape and atoms relaxed, at 0 K", "program": "dft", "known_error": "In our tests of r²SCAN on three strongly magnetic metals, the net moment's fall with pressure was within 12% of the measured one in two of them, but three times too small in YFe₂, and in 29 crystals whose d ln m/d ln V was 1 or more, another meta-GGA found no magnetic order in half, and typically differed by a factor of two in the rest."}, "notes": ["The values leave out spin–orbit coupling.", "The remaining notes are on the crystal's structure and ground state.", "r²SCAN puts the magnetic metals Cr, Fe and Co too low in energy beside many of their compounds, so one that has been made can seem unstable, most of all where that element is among its competing phases.", "r²SCAN can give a metal moments that are too large, or that the real one lacks, and can choose the wrong order."], "caution": "Some of these results are doubtful; see the notes after them.", "structure": {"cell": {"a": 4.967, "c": 26.081}, "sites": [["Ta", "3a", 0, 0, 0], ["Ta", "6c", 0, 0, 0.1658], ["Nb", "6c", 0, 0, 0.3464], ["Nb", "6c", 0, 0, 0.4508], ["Co", "18h", 0.1628, 0.8372, 0.7456]], "relaxed_in": "r²SCAN", "starting_structure": "a calculated one from the Open Quantum Materials Database"}, "values": {"log_moment_slope_with_log_volume": null, "hydrostatic_bulk_modulus_GPa": 161}, "ground_state": {"method": "r²SCAN", "program": "dft", "energy_above_hull_meV_per_atom": 34, "magnetic_order": "antiferromagnetic", "kind_of_order_is_decided_in_this_method": false}, "notes_on_the_results": {"notes": ["With 2% less and more volume (steps of 0.02 in ln V), and the shape and atoms relaxed, in the same magnetic order, the pressure changes by +2.76 and −3.66 GPa, which is a bulk modulus of 161 GPa. Each 1% of volume changes a by 0.27% and c by 0.46%.", "The integral of the spin density's size, which is 0.55 μB per atom, changes by −28.04% when squeezed and by +14.10% when stretched. Those make no single slope, as where the spin state changes. The squeezed side alone gives a d ln m/d ln V of 14.02 and the stretched side 7.05, and neither counts as a result.", "Its elastic constants give a hydrostatic bulk modulus of 185 GPa instead, so the modulus and any slopes are rough.", "The remaining notes are on the crystal's structure and ground state.", "The magnetic order is undecided, since the lowest states are too close to rank with confidence.", "In its magnetic order, a distortion strains the crystal by up to 1.4%, which is averaged out in the structure that is given."]}, "run_times": {"this_property": ["r²SCAN relaxation in a fixed cell, 11 runs (13 atoms, 500 k-points, spin-polarised): from 77 s (2 steps) to 5.2 min (4 steps) on 16 vCPUs, summing to 41 min."]}}